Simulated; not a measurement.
{"formula": "Al4SiO8", "space_group": "C2/m", "property": "point defect", "of": {"defect": "interstitial Al"}, "method": {"name": "HSE06 supercell at one k-point, with the atoms held where r²SCAN left them after a search in PBEsol, and corrected for its size", "program": "VASP 6.6.1, with our DFT code for the band gap and the permittivities, and pydefect 0.10.1 for the correction"}, "notes": ["Charges from +3 to +1 were calculated, in a supercell of 104 atoms whose images lie 10.7 Å apart. There, at one mean-value k-point, away from Γ, VASP relaxed eight defect structures with PBEsol, and then, with r²SCAN, the best at each charge that the defect held. A relaxation stops, often at its first step in the second functional, once it is predicted to gain under 4 meV more in the first or 8 meV in the second, and that gain is counted. One that runs out of steps may have up to 50 meV left. The size correction (after Kumagai and Oba) uses a static permittivity of 7.1 to 10.0 by axis.", "Only its likeliest places were calculated, so a lower one may have been missed. Only the nearest neighbours are listed, so longer bonds may be left out.", "The remaining notes are on the crystal's structure and ground state.", "The gap in r²SCAN is typically 20 to 30% too narrow, by our tests."], "caution": "Some of these results are doubtful; see the notes after them.", "structure": {"cell": {"a": 11.779, "b": 2.854, "c": 9.036, "beta": 125.56}, "sites": [["Al", "4i", 0.2415, 0, 0.6399], ["Al", "4i", 0.4611, 0, 0.2804], ["Si", "2a", 0, 0, 0], ["O", "4i", 0.1116, 0, 0.6974], ["O", "4i", 0.1577, 0, 0.2116], ["O", "4i", 0.3558, 0, 0.5391], ["O", "4i", 0.4427, 0, 0.0728]], "relaxed_in": "r²SCAN", "starting_structure": "a calculated one from the Open Quantum Materials Database"}, "values": {"host_band_gap_eV": 6.63, "stable_charges": [3, 1, 0], "further_charges_may_be_stable": true, "transition_levels": [{"charges": "+3/+1", "above_valence_band_eV": 4.21, "below_conduction_band_eV": 2.42}, {"charges": "+1/0", "above_valence_band_eV": 6.55, "below_conduction_band_eV": 0.08, "kind": "shallow donor"}]}, "ground_state": {"method": "r²SCAN", "program": "our DFT code", "energy_above_hull_meV_per_atom": 61, "magnetic_order": "none"}, "notes_on_the_results": {"notes": ["VASP then ran HSE06 on three of the defect's structures and on the perfect cell, with the atoms held. Those are the states that were stable in r²SCAN or might become so, and the hybrid hasn't tested any other charge. The valence-band top is the perfect cell's highest level, moved by r²SCAN's step from its k-point to the true top, and the gap of 6.6 eV is HSE06's by our DFT code.", "As the Fermi level rises through the gap, the defect's charge goes from +3 to +1, then 0. (+3/+1) lies 4.21 eV above the valence-band top and 2.42 eV below the conduction-band bottom. It takes more than one electron at once, but there the charge +2 lies 0.07 eV higher, so near that a negative U isn't shown. (+1/0) is shallow: no supercell had that charge, and a hydrogen-like model with a calculated band mass of 0.42 free-electron masses binds it by roughly 0.082 eV. No negative state was found to be stable in the gap.", "Counting from the valence-band top, the study from r²SCAN's energies, in the same gap, has (+3/+2) at 4.32 eV; (+2/+1) at 4.32 eV; (+1/0) shallow, about 0.082 eV from the conduction-band bottom by a hydrogen-like model.", "At a charge of +3, it has 6 O at 1.88 to 2.09 Å. At a charge of +1, it has 3 O at 1.96 Å.", "No run was made at a charge of 0, so a deeper state there isn't ruled out. No run was made at a negative charge, since the search stops where PBEsol shows no level of the defect's own for more electrons, so such a state isn't ruled out. No search was made for a distortion that traps its electron on the host's atoms, and one so light is taken to stay free.", "A shallow level's depth isn't the hybrid's own, since the model takes its mass and permittivity from the study in r²SCAN. HSE06 often makes so wide a gap too narrow, by a few tenths of an eV or, in the widest, by over 2 eV, so levels may lie further from one edge or both than is given, and one just inside the true gap may be missed."], "on_the_method": {"known_error": "This sort of defect wasn't checked systematically, but donors' levels deeper than 0.1 eV were 0.3 eV from measured ones on average, and anion vacancies' 0.5 eV."}}, "run_times": {"this_property": ["Our DFT code, r²SCAN single point (13 atoms, 80 k-points): 5 s on 4 vCPUs (Intel Xeon 6975P-C).", "Our DFT code, HSE06 single point with band energies (13 atoms, 48 k-points, bands at 1 k-point): 3.9 min on 16 vCPUs (AMD EPYC).", "Our DFT code, r²SCAN single point with band energies (13 atoms, 144 k-points, bands at 4 k-points): 7 s on 4 vCPUs (AMD EPYC).", "Our DFT code, r²SCAN DFPT Γ-point phonons, permittivity and Born charges with their ground state (13 atoms, 80 k-points, further k-points of its own for the field's response): 16 s on 16 vCPUs (AMD EPYC).", "pydefect, finite-size charge corrections, 14 runs: 2 to 3 s each on 4 vCPUs, summing to 35 s.", "Its runs, timed or not, include those on the perfect crystal, and the semilocal search for the defect's structures."]}}